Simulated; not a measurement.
{"property": "core-level binding energies and their shifts (XPS)", "surface": "amorphous Al₂O₃ with 7.2 F per nm²", "species": "SiHCl3 (trichlorosilane), after a reaction on the surface. It is split into Cl2HSi (bonded to the surface's O) and Cl (bonded to the surface's Al). Within the adsorbate 1 Si–Cl bond opened. Within the slab 1 Al–O and 1 Al–F bonds opened and 1 Al–F bond formed.", "structure_from": "r²SCAN+rVV10 in our DFT code relaxed it, after a search with a learned potential. That search was for the whole adsorbate and met this product on the way, so other products may lie lower, and the barrier to it wasn't calculated. In that functional it lies at -1.33 eV from the clean slab and the free adsorbate.", "series": ["Core levels of the products of the adsorption of the chlorosilanes on amorphous Al₂O₃ with 7.2 F per nm², changing the number of Cl"], "slab": "The slab was cut from a glass that the learned potential PET-MAD-S 1.6 quenched from the melt, and that r²SCAN+rVV10 relaxed to zero stress. Its lower part is held, and carries three split water molecules. That potential placed the water, and annealed the slab, and r²SCAN+rVV10 then chose among several forms. The top's F atoms took the places of the hydroxyls from four split water molecules. Here its cell has 36 Al, 53 O, 8 F, 7 H, Si and 3 Cl in all, on 1.11 nm², which makes 0.90 of the added species per nm². This is one patch of 1.1 nm² of one glass, whose sites differ from each other and from other patches'. The clean face is metastable, as a rearranged form of a slab of 103 atoms lies about 1.2 eV lower in r²SCAN+rVV10.", "definition": "A binding energy is the energy that takes one electron out of that atom's core shell, with the other electrons relaxed and the nuclei held, as in the main line of an X-ray photoelectron spectrum (XPS). It counts from the clean face's vacuum level, with the substrate's own lines held where they are on the clean face, as spectra are aligned in practice. A measured spectrum counts from the sample's Fermi level, and so lies several eV lower, so it's the distances between the lines here, the substrate's included, that compare with one. A shift is this line less the other, so that a positive one is a higher binding energy. Its initial-state part is the change in the depth of the shell's Kohn–Sham level without a hole, and its final-state part is the rest, which is negative where the hole is better screened. Satellites, multiplets and vibrations are left out.", "method": "Plane-wave PAW DFT in VASP 6.6.1, in r²SCAN, HSE06 and PBEsol, all on that one structure, with a cutoff of 450 eV, real-space projectors, Gaussian smearing of 0.05 eV, the Γ point, and the Coulomb kernel cut off across the vacuum. The PAW files are Al_GW, O, F, H, Si_GW and Cl_GW. Each energy is the difference of two self-consistent total energies, with and without the hole (ΔSCF). The hole is spherical and has no spin, and the rest of the core is frozen. The runs have no spin. The electron leaves the slab. Our own classical correction turns the thin slab, with a hole in every cell, into a thick solid with one hole. It treats the hole as a charge in a layered dielectric (after Komsa and Pasquarello, Phys. Rev. Lett. 110, 095505, 2013), whose permittivity is the slab's own answer to a field in r²SCAN. With a hole the bands' fillings are held, with few or no empty bands, so VASP's warnings of too few bands and of their order are expected. The energy is minimised until a step gains under 3 meV, or for at most 16 steps (twice, if those still gain over 30), in PBEsol from the ground state's orbitals, and then in each other functional from the last one's. That aims at the state which grows out of the ground state, though where the hole pulls an empty level down, electrons can drift into it. Charges are Bader's, from critic2, and count the hole's own. They're only a rough guide to a shift, since a hole makes its atom's basin swell, and the border between two atoms of one element moves easily. So a species' gain of Bader electrons overstates what the hole draws from the slab, most of all where its atom is bonded to the surface. A bond here is a distance within about 0.4 Å of the sum of two covalent radii. For H that is 0.3 Å, so a line's fragment may be named without an H that bridges to the surface.", "scale": "The calculation gives only differences, so each functional is made to match one measured line of each element, which no shift depends on: Si 2p3/2 at 107.1 eV in SiH4 gas (our estimate from the 107.3 eV that Ozaki et al., 2016 give for Si 2p, which we take for the doublet's centre); Cl 2p3/2 at 207.39 eV in HCl gas (as given by Beach, 1985); Al 2p3/2 at 72.7 eV from the Fermi level in aluminium (as given by Preobrajenski et al., 2021), with HSE06 made to match r²SCAN on AlCl3 gas instead; O 1s at 539.9 eV in H2O gas (as given by Ozaki et al., 2016); F 1s at 694.31 eV in HF gas (as given by Beach, 1985). ", "known_errors": "Our lab check was on OH, water and small molecules on oxides, half of them on TiO₂. r²SCAN missed 14 measured shifts between two lines of one element in one sample by 0.30 eV on average, or 11% of their mean size (HSE06 by 0.31 eV and PBEsol by 0.29 eV), and by 1.1 at most, and had the right sign in 14 of the 14 of 0.2 eV or more. It missed 4 distances between lines of unlike elements by 0.34 eV on average, or 0.16% (HSE06 by 0.26 eV and PBEsol by 0.53 eV), and by 0.5 at most. That met our own marks. It had no case like this one, with such a species on this sort of substrate, so these values' errors may be larger. The scale of Al is set in a metallic crystal, and carries over to other materials less well. On such scales r²SCAN's binding energies of gases were off from measurements by -0.1 to +0.1 eV for Sn, -1.2 to -0.3 eV for Ti, -1.1 to -0.3 eV for Cr, +0.3 to +0.4 eV for Fe and +0.2 to +0.9 eV for Co (at most 0.3%), and no other element was tested. A distance between such a line and another element's has that error too, and shifts between like compounds should be surer. On the molecules by which we chose the PAW files, r²SCAN's shifts differed on average from those of all-electron PySCF, whose whole core relaxes, by 0.18 eV for Si (7%; 6 molecules; 0.11 eV in the final-state part alone), 0.09 eV for Cl (3%; 7 molecules; 0.03 eV in the final-state part alone), 0.15 eV for Al (6%; 6 molecules; 0.09 eV in the final-state part alone), 0.03 eV for O (2%; 8 molecules; 0.05 eV in the final-state part alone) and 0.03 eV for F (3%; 8 molecules; 0.01 eV in the final-state part alone). In tests on a few insulators and semiconductors, a line moved by 0.03 eV on average and 0.16 at most with the holes twice as far apart, at the same coverage (21 holes, in PBEsol); by 0.03 eV on average and 0.10 at most with a thicker slab (9 holes, in PBEsol); by 0.01 eV on average and 0.08 at most with a finer k-mesh (15 holes, in PBEsol); by 0.03 eV on average and 0.13 at most with a cutoff of 600 eV and exact projectors (9 holes, in r²SCAN). Between our thin slabs of one compound, the distance of the substrate's own lines from each other varies by up to about 0.4 eV (0.7 in SrTiO₃). No shift of a surface species from a free molecule was checked against measurements, and such a one also has the error of the face's vacuum level. The lines are for this coverage, and include the field of the species in the other cells. In three PBEsol tests outside metals, a quarter of the coverage moved a line by 0.14 to 0.37 eV, or 14 to 27% of the species' change to the vacuum level. A line also depends on its structure: bonds 0.02 Å shorter moved one molecule's Hf 4f by 0.22 eV.", "not_calculated": "The lines of 1 further sort of atom in or beside the species.", "substrate": {"about": "Its own lines are of a hole on one atom near the clean slab's middle, which is only 5 Å under its outermost atoms, moved by their initial-state shifts to the mean of that element's atoms there.", "binding_energy_eV": {"Al 2p3/2": {"r²SCAN": 81.18, "HSE06": 81.2, "PBEsol": 80.92}, "O 1s": {"r²SCAN": 537.72, "HSE06": 537.72, "PBEsol": 537.74}}, "standard_deviation_of_those_atoms'_levels_in_r²SCAN_eV": {"Al": 0.41, "O": 0.36}, "electronic_permittivity_in_the_slab's_middle_in_r²SCAN": 2.7, "change_of_the_vacuum_level_from_the_clean_face's_in_r²SCAN_eV": 0.52}, "lines": [{"line": "Si 2p3/2", "atom": "Si1", "which_is": "Si in Cl2HSi, bonded to H and 2 Cl, and to O of the surface", "atoms_like_it_with_itself": 1, "bond_lengths_ang": {"H": [1.49], "Cl": [2.0, 2.01], "surface O": [1.67]}, "height_over_the_clean_face's_outermost_heavy_atom_ang": -0.7, "binding_energy_eV": {"r²SCAN": 109.09, "HSE06": 109.16, "PBEsol": 108.85}, "shifts": [{"from": "free SiHCl3's Si bonded to H and 3 Cl", "eV": {"r²SCAN": -0.46, "HSE06": -0.44, "PBEsol": -0.54}, "initial-state_part_in_r²SCAN_eV": 0.46, "final-state_part_in_r²SCAN_eV": -0.92}], "in_r²SCAN": {"bader_charge_without_and_with_the_hole_e": [2.92, 2.46], "species'_gain_of_bader_electrons_with_the_hole": 0.29, "correction_for_the_hole's_images_already_included_eV": 2.89}}, {"line": "Cl 2p3/2", "atom": "Cl2", "which_is": "Cl, bonded to Al of the surface", "atoms_like_it_with_itself": 1, "bond_lengths_ang": {"surface Al": [2.09]}, "height_over_the_clean_face's_outermost_heavy_atom_ang": 1.1, "binding_energy_eV": {"r²SCAN": 204.72, "HSE06": 204.72, "PBEsol": 204.74}, "shifts": [{"from": "free SiHCl3's Cl bonded to Si", "eV": {"r²SCAN": -1.89, "HSE06": -1.87, "PBEsol": -1.85}, "initial-state_part_in_r²SCAN_eV": -1.2, "final-state_part_in_r²SCAN_eV": -0.69}], "in_r²SCAN": {"bader_charge_without_and_with_the_hole_e": [-0.79, 0.04], "species'_gain_of_bader_electrons_with_the_hole": 0.15, "correction_for_the_hole's_images_already_included_eV": 3.08}}, {"line": "Cl 2p3/2", "atom": "Cl3", "which_is": "Cl in Cl2HSi, bonded to Si", "atoms_like_it_with_itself": 2, "bond_lengths_ang": {"Si": [2.0]}, "height_over_the_clean_face's_outermost_heavy_atom_ang": 0.3, "binding_energy_eV": {"r²SCAN": 206.14, "HSE06": 206.14, "PBEsol": 206.08}, "shifts": [{"from": "free SiHCl3's Cl bonded to Si", "eV": {"r²SCAN": -0.47, "HSE06": -0.46, "PBEsol": -0.51}, "initial-state_part_in_r²SCAN_eV": 0.4, "final-state_part_in_r²SCAN_eV": -0.87}], "in_r²SCAN": {"bader_charge_without_and_with_the_hole_e": [-0.7, 0.06], "species'_gain_of_bader_electrons_with_the_hole": 0.13, "correction_for_the_hole's_images_already_included_eV": 2.96}}, {"line": "Al 2p3/2", "atom": "Al4", "which_is": "surface Al bonded to 2 F and O, and to Cl of the species", "atoms_like_it_with_itself": 1, "bond_lengths_ang": {"F": [1.65, 1.8], "O": [1.8], "species Cl": [2.09]}, "height_over_the_clean_face's_outermost_heavy_atom_ang": 0.2, "binding_energy_eV": {"r²SCAN": 80.84, "HSE06": 80.84, "PBEsol": 80.6}, "shifts": [{"from": "the substrate's own line", "eV": {"r²SCAN": -0.34, "HSE06": -0.35, "PBEsol": -0.33}, "initial-state_part_in_r²SCAN_eV": -0.82, "final-state_part_in_r²SCAN_eV": 0.48}], "in_r²SCAN": {"bader_charge_without_and_with_the_hole_e": [2.47, 2.88], "correction_for_the_hole's_images_already_included_eV": 2.99}}, {"line": "O 1s", "atom": "O5", "which_is": "surface O bonded to 2 Al, and to Si of the species", "atoms_like_it_with_itself": 1, "bond_lengths_ang": {"Al": [1.88, 2.04], "species Si": [1.67]}, "height_over_the_clean_face's_outermost_heavy_atom_ang": -1.9, "binding_energy_eV": {"r²SCAN": 538.69, "HSE06": 538.67, "PBEsol": 538.62}, "shifts": [{"from": "the substrate's own line", "eV": {"r²SCAN": 0.97, "HSE06": 0.95, "PBEsol": 0.88}, "initial-state_part_in_r²SCAN_eV": 0.9, "final-state_part_in_r²SCAN_eV": 0.07}], "in_r²SCAN": {"bader_charge_without_and_with_the_hole_e": [-1.65, -0.95], "correction_for_the_hole's_images_already_included_eV": 2.78}}, {"line": "F 1s", "atom": "F6", "which_is": "surface F bonded to 2 Al", "atoms_like_it_with_itself": 1, "bond_lengths_ang": {"Al": [1.8, 1.81]}, "height_over_the_clean_face's_outermost_heavy_atom_ang": 0.0, "binding_energy_eV": {"r²SCAN": 692.54, "HSE06": 692.46, "PBEsol": 692.47}, "in_r²SCAN": {"bader_charge_without_and_with_the_hole_e": [-0.87, -0.04], "correction_for_the_hole's_images_already_included_eV": 2.93}}, {"line": "Al 2p3/2", "atom": "Al7", "which_is": "surface Al bonded to F and 3 O", "atoms_like_it_with_itself": 1, "bond_lengths_ang": {"F": [1.65], "O": [1.73, 1.82, 1.88]}, "height_over_the_clean_face's_outermost_heavy_atom_ang": -1.5, "binding_energy_eV": {"r²SCAN": 81.01, "HSE06": 81.02, "PBEsol": 80.77}, "shifts": [{"from": "the substrate's own line", "eV": {"r²SCAN": -0.17, "HSE06": -0.18, "PBEsol": -0.15}, "initial-state_part_in_r²SCAN_eV": -0.56, "final-state_part_in_r²SCAN_eV": 0.39}], "in_r²SCAN": {"bader_charge_without_and_with_the_hole_e": [2.5, 2.98], "correction_for_the_hole's_images_already_included_eV": 2.77}}], "agreement_of_the_functionals": {"shifts_whose_sign_they_agree_on": 6, "shifts_whose_sign_they_disagree_on": 0, "their_mean_span": "0.05 eV, or 7% of the shifts' mean size"}, "clean_face's_top_atoms'_binding_energies_in_r²SCAN_eV": ["F bonded to 2 Al, 0.0 Å deep: 692.31", "F bonded to 2 Al, 1.3 Å deep: 693.33", "Al bonded to 2 F and 2 O, 1.0 Å deep: 81.18", "Al bonded to 2 F and 2 O, 2.4 Å deep: 81.94", "O bonded to 3 Al, 2.1 Å deep: 537.58", "O bonded to 3 Al, 2.3 Å deep: 538.76", "F bonded to Al, 0.5 Å deep: 690.53", "F bonded to Al, 1.5 Å deep: 691.86", "Al bonded to 2 F and 3 O, 1.5 Å deep: 81.08", "Al bonded to F and 4 O, 2.0 Å deep: 82.10", "Al bonded to 4 O and 2 F, 2.7 Å deep: 81.97", "Al bonded to 4 O, 2.9 Å deep: 80.53", "Al bonded to 4 O, 2.7 Å deep: 81.53"], "structure": {"about": "In Å, with z along the outward normal. The atoms with lines are numbered, and the rest of the species and the slab's nearest atoms follow.", "cell_ang": [[10.363, 0.0, 0.0], [-0.074, 10.699, 0.0], [0.0, 0.0, 23.0]], "atoms": ["Si1 0.00 0.00 0.00", "Cl2 -3.44 2.22 1.72", "Cl3 0.14 -1.75 0.97", "Al4 -2.27 3.72 0.84", "O5 -1.11 0.09 -1.24", "F6 -3.40 5.12 0.67", "Al7 -2.91 -0.23 -0.84", "H 1.25 0.26 -0.77", "Cl -0.12 1.52 1.31", "F -2.71 -0.78 0.70", "F -0.93 4.32 1.60", "O -3.84 1.13 -1.36", "O -2.17 3.71 -0.96", "Al -3.18 5.27 -1.11", "O -4.06 -1.26 -1.79", "Al 0.17 0.62 -2.73", "F -1.75 6.34 -0.66", "O 1.96 0.90 -3.20", "O 0.67 -1.09 -2.92", "F -0.11 2.31 -2.26", "O -4.64 4.17 -1.47", "Al -4.97 0.19 -2.53", "F 3.92 0.48 -1.40", "F 3.09 -1.89 -0.88", "O -4.25 -4.11 -1.70", "F 0.77 -3.41 -1.39", "Al 3.26 1.79 -2.40", "O -0.91 0.71 -4.19", "Al -3.61 -2.75 -2.58", "O -1.83 -2.70 -2.56", "O -3.71 0.03 -3.98", "Al -0.55 -2.12 -3.57", "Al -4.05 2.67 -2.14"]}, "run_times": ["the ground state of a slab in VASP, in PBEsol and then r²SCAN and then HSE06, with its answer to a field (108 atoms): 753 s on 16 vCPUs (AMD EPYC).", "a core hole of a slab in VASP, in PBEsol and then r²SCAN and then HSE06, 7 runs (108 atoms): 384 to 447 s each on 16 vCPUs (AMD EPYC, Intel Xeon)."]}